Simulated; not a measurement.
{"formula": "Al2SbAs", "space_group": "P-4m2", "property": "point defect", "of": {"defect": "As vacancy"}, "method": {"name": "r²SCAN+rVV10 supercell at one k-point, searched from several starting structures in PBEsol, corrected for its size, and set against HSE06's band edges, with the energies of the states that are stable or nearly so from a larger supercell of 96 atoms", "program": "VASP 6.6.1, with our DFT code for the band edges and the permittivity, and pydefect 0.10.1 for the correction", "known_error": "Seven anion vacancies' levels were 0.6 eV from measured ones on average; formation energies were 0.5 eV off for Schottky and Frenkel pairs, nearly all in halides, and a like calculation of neutral oxygen vacancies was 0.8 eV off; those tests had no larger supercell."}, "notes": ["Charges from +3 to −3 were calculated, in a supercell of 48 atoms whose images lie 11.1 Å apart. There, at one mean-value k-point, away from Γ, VASP relaxed 19 defect structures with PBEsol, and then, with r²SCAN+rVV10, the best at each charge that the defect held. A relaxation stops, often at its first step in the second functional, once it is predicted to gain under 4 meV more in the first or 8 meV in the second, and that gain is counted. One that runs out of steps may have up to 50 meV left. The size correction (after Kumagai and Oba) uses a static permittivity of 11.0 to 11.2 by axis.", "The remaining notes are on the crystal's structure and ground state.", "Without spin–orbit coupling, a narrow gap in r²SCAN+rVV10 of a compound of Sb, Te, Hg or Tl can be too wide as well as too narrow.", "With spin–orbit coupling a gap in r²SCAN+rVV10 is usually too narrow, so it needn't be nearer the real one than the gap without."], "caution": "Some of these results are doubtful; see the notes after them.", "structure": {"cell": {"a": 4.177, "c": 5.92}, "sites": [["Al", "2g", 0, 0.5, 0.2692], ["Sb", "1a", 0, 0, 0], ["As", "1c", 0.5, 0.5, 0.5]], "relaxed_in": "r²SCAN+rVV10", "starting_structure": "an ordered model of a disordered alloy, made by putting other elements into a structure from the Materials Project or the Crystallography Open Database and relaxing it with the learned potential PET-OMat"}, "values": {"host_band_gap_eV": 1.33, "stable_charges": [1, -1], "further_charges_may_be_stable": true, "transition_levels": [{"charges": "+1/-1", "above_valence_band_eV": 0.61, "below_conduction_band_eV": 0.72}], "formation_energy_with_fermi_level_at_valence_band_top_eV": {"+2": 2.97, "+1": 2.34, "0": 3.04, "-1": 3.56, "-2": 5.11}, "formation_energy_with_fermi_level_in_mid_gap_eV": 2.89, "growth_for_these_energies": {"favours_the_defect": "most", "chemical_potentials_from_elements_at_0_K_eV": {"As": -1.22}, "in_equilibrium_with": ["the phases into which the crystal would decompose, in its place", "elemental Al", "solid AlSb from the Materials Project"]}, "opposite_growth": {"chemical_potentials_from_elements_at_0_K_eV": {"As": -0.74}, "in_equilibrium_with": ["the phases into which the crystal would decompose, in its place", "elemental Sb", "solid AlAs from the Materials Project"], "adds_to_formation_energy_eV": 0.48}, "capture_of_a_carrier": {"charge_before": 0, "captures": "hole", "zero_phonon_line_eV": 0.7, "relaxation_energy_eV": 0.58, "mean_phonon_energy_meV": 14, "huang_rhys_factor": 41.4, "classical_barrier_to_nonradiative_capture_eV": 0.01, "emission_peak_if_radiative_eV": null, "emission_width_at_300_K_eV": null}}, "ground_state": {"method": "r²SCAN+rVV10", "program": "our DFT code", "energy_above_hull_meV_per_atom": 37, "magnetic_order": "none"}, "repeats": [{"of": "the study of a defect", "report": ["Where the record gives no value, any figure that this repeat has for it isn't a value either.", "With r²SCAN+rVV10, our DFT code recomputed the charge states that are stable or nearly so, on VASP's structures, with its own PAW files and elemental energies. The conditions of growth, the permittivity and HSE06's shift of the band edges weren't recomputed. Our DFT code's orbitals weren't examined, so VASP's runs decide which states count, and which of them move with a band edge. The larger supercell wasn't repeated, so our DFT code's energies are the first one's, with the changes that VASP found in the larger. VASP's values are in brackets. Counting from the valence-band top, it has (+1/−1) at 0.63 eV (0.61 eV). The defect's formation energy in mid-gap is 2.89 eV (2.89 eV), and its emission peaks at 0.11 eV (0.12 eV). The band is 0.43 eV wide (0.41 eV) at 300 K, but that keeps the phonons' energy from VASP's forces. The light is that of the transition that was picked from VASP's levels, and its relaxation is 0.62 eV (0.58 eV).", "The repeat doesn't remove any doubt that the notes give."], "run_times": {"this_calculation": ["Our DFT code, r²SCAN+rVV10 single point, 6 runs (1 k-point): from 16 s (48 atoms) to 38 s (47 atoms, spin-polarised) on 4 vCPUs (AMD EPYC), summing to 2.3 min.", "pydefect, finite-size charge corrections, 4 runs: 2 s each on 4 vCPUs (AMD EPYC), summing to 8 s.", "Our DFT code, r²SCAN+rVV10 single point with band energies, 2 runs (4 atoms, 245 k-points): 6 s (bands at 4 k-points) and 8 s (bands at 26 k-points) on 4 vCPUs (AMD EPYC).", "Together these used 11 vCPU-minutes."]}}], "notes_on_the_results": {"notes": ["Aligned by the mean electrostatic potential, HSE06's valence-band top lies 0.22 eV below r²SCAN+rVV10's, and its conduction-band bottom 0.09 eV above r²SCAN+rVV10's, whose gap is 1.02 eV with the supercell's settings. These values leave out spin–orbit coupling, which narrows the ground state's gap by 0.17 eV. Unless it is said below, a deep level stays put while those edges move, so its depth changes by that edge's shift.", "With r²SCAN+rVV10, VASP also relaxed the states that are stable or nearly so in a larger supercell, of 96 atoms whose images lie 14.5 Å apart, and corrected them likewise. That changed their energies by −0.02 eV at +1, −0.13 eV at 0, −0.31 eV at −1 and −0.37 eV at −2. The results include those changes, while the structures, the relaxation that follows a capture and any other state's energy are the first cell's. Counting from the valence-band top, the first cell alone gave (+1/−1) at 0.75 eV. A still larger cell might move (+1/−1) and the formation energy by up to as much again, either way.", "The level (+1/−1) takes more than one electron at once, but there the charge 0 lies 0.09 eV higher, so near that a negative U isn't shown.", "At a charge of +1, its 4 nearest Al (at first 2.50 Å away) move by up to 0.6 Å outwards and 0.4 Å inwards. At a charge of −1, its 4 nearest Al (at first 2.50 Å away) move about 0.35 Å inwards.", "These energies put the crystal 37 meV per atom above its competing phases of other formulas, so it is taken as level with them, which narrows the chemical potentials' range or fixes them.", "At a charge of 0 the defect can capture a hole from the valence-band top, which frees 0.70 eV. The atoms then move, by 9.0 amu^½ Å in mass-weighted distance, and give 0.58 eV to phonons, so the emission peaks at 0.12 eV. By the forces that set off that motion, the phonons' mean energy is 14 meV, and so the Huang–Rhys factor is 41. That makes the band 0.21 eV wide at half its height in the cold, and 0.41 eV at 300 K. The two states' parabolas cross 0.01 eV up, which is the classical barrier to capture without light. Any error in HSE06's gap passes into these energies. This capture is at the level (+1/0), 0.70 eV above the valence-band top and 0.63 eV below the conduction-band bottom. That isn't among the levels above, since the state at a charge of 0 misses being stable by 0.09 eV where it comes nearest. In that state, with one unpaired electron and 59% of the atoms' spin on three Al and four Sb, its 4 nearest Al (at first 2.50 Å away) move about 0.3 Å inwards. Stiff modes rule the phonons' mean energy, so the Huang–Rhys factor is a lower bound. By these energies so much of what the capture frees goes to phonons that it would hardly give light, so its peak and width are only for information. In our tests in GaN, this method's emission peaks were 0.15 to 0.9 eV too low.", "With the Fermi level at the valence-band top, the formation energy is 7.25 eV at a charge of −3. By these runs that charge is never stable, and in a larger cell the defect may not keep it.", "At a charge of +2, where it isn't stable, the last carriers may be the band's own, which only so small a cell holds near the defect."]}, "run_times": {"this_property": ["Our DFT code, r²SCAN single point, 2 runs (4 atoms): 5 s (96 k-points) and 9 s (392 k-points) on 4 vCPUs (AMD EPYC).", "Our DFT code, r²SCAN single point with band energies, 3 runs (4 atoms): from 5 s (96 k-points, bands at 78 k-points) to 5 s (245 k-points, bands at 4 k-points) on 4 vCPUs (AMD EPYC), summing to 15 s.", "Our DFT code, HSE06 single point with band energies (4 atoms, 245 k-points, bands at 4 k-points): 29 s on 16 vCPUs (AMD EPYC).", "Our DFT code, r²SCAN DFPT Γ-point phonons, permittivity and Born charges with their ground state (4 atoms, 216 k-points, 1,000-point k-mesh for the density and further k-points of its own for the field's response): 54 s on 4 vCPUs (AMD EPYC).", "pydefect, finite-size charge corrections, 26 runs: 1 to 4 s each on 4 vCPUs, summing to 54 s.", "Its runs, timed or not, include those on the perfect crystal, and any on an element, but not those behind its hull of competing phases."]}}